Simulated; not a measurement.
{"formula": "Co2ScSnO6", "space_group": "R3", "property": "effective masses", "method": {"name": "r²SCAN+U without spin–orbit coupling or phonons, as the bare bands' conductivity masses, averaged over each edge's carriers at 300 K", "program": "The DFT code and BoltzTraP2 26.3.1", "known_error": "We have no test on magnets, whose masses depend strongly on the functional and the U."}, "notes": ["A carrier's mass is the harmonic mean over directions.", "The distance to the next band is the least at one k-point, among the states within 0.1 eV of the edge.", "A density-of-states mass is that of one band with both spins which would hold as many carriers.", "The moments are held in their order, which a real crystal may have lost at 300 K. Another order, even of nearly the same energy, can halve or double a heavy mass.", "These masses can depend strongly on the U, and with the same U two codes differed by a quarter in one of our tests. Real carriers in such a crystal may hop as small polarons, which are left out.", "Coordinates of k are in the reciprocal axes of the conventional cell.", "The remaining notes are on the crystal's structure and ground state.", "In our tests on oxides, the gap in r²SCAN with a U missed measured ones by 0.5 eV on average, and was about as often too wide as too narrow.", "r²SCAN+U can choose the wrong magnetic order, or give one to a crystal that really has none."], "caution": "Some of these results are doubtful; see the notes after them.", "values": {"electron_mass_mₑ": 2.8, "electron_masses_by_direction_mₑ": {"in the ab plane": 3.8, "along c": 1.9}, "electron_density_of_states_mass_mₑ": 4.7, "effective_density_of_conduction_states_at_300_K_per_cm3": 2.6e+20, "conduction_bottom_at": "zone-boundary point k = (0, 0.5, 1)", "distance_to_the_next_conduction_band_of_its_spin_eV": 0.24, "distance_to_the_conduction_bottom_of_the_other_spin_eV": 0.21, "hole_mass_mₑ": 2.9, "hole_masses_by_direction_mₑ": {"in the ab plane": 3.2, "along c": 2.5}, "hole_density_of_states_mass_mₑ": 5.3, "effective_density_of_valence_states_at_300_K_per_cm3": 3e+20, "valence_top_at": "zone-boundary point k = (0.5, 0, 0.5)", "distance_to_the_next_valence_band_of_its_spin_eV": 0.14, "distance_to_the_valence_top_of_the_other_spin_eV": 0.1}, "structure": {"cell": {"a": 5.152, "c": 13.982}, "sites": [["Co", "3a", 0, 0, 0], ["Co", "3a", 0, 0, 0.4823], ["Sc", "3a", 0, 0, 0.2022], ["Sn", "3a", 0, 0, 0.691], ["O", "9b", -0.0005, 0.2922, 0.0882], ["O", "9b", 0.0069, 0.6392, 0.262]], "relaxed_in": "r²SCAN+U (U = 2.3 eV on Co)", "starting_structure": "a calculated one from the Alexandria database"}, "ground_state": {"method": "r²SCAN+U", "program": "dft", "energy_above_hull_meV_per_atom": 65, "magnetic_order": "ferromagnetic"}, "notes_on_the_results": {"notes": ["HSE06 puts the valence top near k = (0.25, 0, 1), so the holes' masses may differ from these."]}, "run_times": {"this_property": ["r²SCAN+U single point with band energies, 5 runs (10 atoms, 8×8×8 k-mesh, spin-polarised): from 20 s (bands at 78 k-points) to 33 s (bands at 320 k-points) on 16 vCPUs (AMD EPYC), summing to 2.2 min.", "BoltzTraP2, band interpolation and Boltzmann transport (10 atoms, 8 bands, 603 irreducible k-points): 15 s on 4 vCPUs (AMD EPYC).", "Together these used 36 vCPU-minutes."]}}